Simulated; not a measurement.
{"formula": "NaFe3Cl12", "space_group": "R3c", "property": "magnetic ground state among collinear orders", "method": {"name": "r²SCAN+U+rVV10 (U = 2.5 eV on Fe)", "program": "dft", "known_error": "On oxides and halides with a U in our tests, it told rightly whether a magnet has a net moment or is an antiferromagnet in 158 of 184, missed measured ordered moments by 0.3 μB on average, and gave an order to 10 of 11 that really have none. Its competing phases and elements may have used any of our builds. Put on one zero, their energies agreed within 0.13 meV per atom in nine of ten, but about one magnetic run in fifty ended in another state."}, "notes": ["The moments are spins alone, and a site's is that within a sphere whose radius is about 0.4 of its atom's shortest bond.", "A label such as Cl1 counts that element's sites, in the structure's order.", "The polarisation is averaged over about 0.1 eV."], "caution": "Some of these results are doubtful; see the notes after them.", "values": {"magnetic_order": "ferromagnetic", "kind_of_order_is_decided_in_this_method": true, "net_moment_μB_per_formula_unit": 13.0, "magnetisation_T": 0.33, "site_moments_μB": {"Fe": 3.75, "Cl1": 0.09, "Cl2": 0.08}, "spin_polarisation_at_fermi_level_percent": 100, "whole_band_gap_of_the_insulating_spin_eV": 2.79, "list_of_orders": [{"order": "parallel spins", "energy_meV_per_magnetic_atom": 0}, {"order": "spins opposed in none of the Fe–Fe pairs at 5.22 Å, half at 6.07 Å and half at 6.25 Å", "energy_meV_per_magnetic_atom": 5.1}, {"order": "spins opposed in none of the Fe–Fe pairs at 5.22 Å, all at 6.07 Å and all at 6.25 Å", "energy_meV_per_magnetic_atom": 10.1}, {"order": "spins opposed in 2/3 of the Fe–Fe pairs at 5.22 Å, 1/3 at 6.07 Å and 1/3 at 6.25 Å", "energy_meV_per_magnetic_atom": 21}]}, "structure": {"cell": {"a": 10.077, "c": 31.392}, "sites": [["Na", "6a", 0, 0, 0], ["Fe", "18b", 0.0147, 0.306, 0.1101], ["Cl", "18b", 0.084, 0.5197, 0.7199], ["Cl", "18b", 0.0758, 0.5125, 0.8338], ["Cl", "18b", 0.0894, 0.5638, 0.4518], ["Cl", "18b", 0.1002, 0.5546, 0.1029]], "relaxed_in": "r²SCAN+U+rVV10 (U = 2.5 eV on Fe)", "starting_structure": "a calculated one from the Alexandria database"}, "ground_state": {"method": "r²SCAN+U+rVV10", "program": "dft", "energy_above_hull_meV_per_atom": 164}, "notes_on_the_results": {"notes": ["By their coarse meshes of k-points, the list's energies can be several meV off.", "The crystal's relaxation moved far from the starting structure.", "This is the lowest state found from 16 collinear starts. The list's distances and energies, per Fe, are from rougher runs with fewer k-points, on the structure relaxed from parallel spins. With the full k-points, and relaxed only where that promised a gain, the best other state lies 5.0 meV per Fe higher. The list leaves out further states, from +31 up.", "The electrons with a U may settle in several states, and this is the lowest that a search found in this cell.", "The ground state's Fermi level lies about 0.3 eV below a gap of about 2.2 eV, with 4 holes between them for every 32 atoms. It is a half-metal, with its gap in the minority spin.", "The crystal comes out as a metal with its U, which suits insulators: a U favours moments, and an order of charges or orbitals that would open a gap can be missed."]}}